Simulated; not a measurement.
{"formula": "SrPt4Ga6", "space_group": "P-6m2", "property": "electric field gradients and quadrupole couplings", "method": {"name": "r²SCAN", "program": "dft", "known_error": "These runs use's own PAW data, which differ from the ground state's."}, "notes": ["The gradients are for atoms at rest. Vzz is the tensor's principal value of largest size. A coupling is the size of eQVzz/h, for the isotope's tabulated quadrupole moment Q (Stone, IAEA, INDC(NDS)-0833, 2021). A site's number counts its element's sites in the structure's order.", "Spin–orbit coupling is left out, which can move the gradients at and beside Pt. In our tests it moved some heavy elements' by next to nothing, and Bi's in Bi₂Se₃ by over half."], "caution": "Some of these results are doubtful; see the notes after them.", "values": {"sites": {"Sr": {"Vzz_1e21_V_per_m2": -4.05, "asymmetry": 0.0, "isotope": "87Sr", "quadrupole_coupling_size_MHz": 29.8, "highest_NQR_line_MHz": 4.97}, "Pt1": {"Vzz_1e21_V_per_m2": -11.3, "asymmetry": 0.0, "Vzz_axis": "along c"}, "Pt2": {"Vzz_1e21_V_per_m2": 7.84, "asymmetry": 0.55, "Vzz_axis": "along c"}, "Ga1": {"Vzz_1e21_V_per_m2": -3.62, "asymmetry": 0.67, "isotope": "69Ga", "quadrupole_coupling_size_MHz": 15.0, "highest_NQR_line_MHz": 8.03}, "Ga2": {"Vzz_1e21_V_per_m2": 3.01, "asymmetry": 0.49, "isotope": "69Ga", "quadrupole_coupling_size_MHz": 12.5, "highest_NQR_line_MHz": 6.47}}}, "structure": {"cell": {"a": 7.372, "c": 4.056}, "sites": [["Sr", "1a", 0, 0, 0], ["Pt", "1c", "1/3", "2/3", 0], ["Pt", "3k", 0.7954, 0.2046, 0.5], ["Ga", "3j", 0.5331, 0.4669, 0], ["Ga", "3k", 0.1972, 0.8028, 0.5]], "relaxed_in": "r²SCAN", "starting_structure": "a calculated one from the Alexandria database"}, "ground_state": {"method": "r²SCAN", "program": "dft", "energy_above_hull_meV_per_atom": 8, "magnetic_order": "none"}, "notes_on_the_results": {"notes": ["At Pt1, a coarser mesh of k-points changes the gradient by 6%.", "At Pt2, a coarser mesh of k-points changes the gradient by 5%.", "By Löwdin's projections in the DFT code, Pt1's d orbitals hold 8.97 electrons, and dxy + dx²−y² − (dxz + dyz)/2 − dz² is 0.00, with z along the axis of Vzz; Pt2's d orbitals hold 9.00 electrons, and dxy + dx²−y² − (dxz + dyz)/2 − dz² is −0.03, with z along the axis of Vzz. These counts move charge from anions to cations, so they compare only between sites with like neighbours, and to about 0.03 electron. A positive imbalance makes Vzz more positive, but uneven p orbitals, which aren't counted, often outweigh it.", "The gradient at Pt1 and Pt2 is what is left of large parts that cancel.", "At Sr, Ga1 and Ga2, a coarser mesh of k-points may change the gradient by up to a quarter, or by 0.04 × 10²¹ V/m² where it is small.", "We haven't compared a gradient at Pt1 and Pt2 with measurement, so the known error doesn't cover it."]}, "run_times": {"this_property": ["r²SCAN single point with electric field gradients (11 atoms, 1,296 k-points): 4.1 min on 4 vCPUs (Intel Xeon).", "r²SCAN single point with electric field gradients on a coarser k-mesh as a check (11 atoms, 588 k-points): 45 s on 4 vCPUs (Intel Xeon).", "r²SCAN single point (11 atoms, 588 k-points): 46 s on 4 vCPUs (AMD EPYC).", "Together these used 22 vCPU-minutes."]}}